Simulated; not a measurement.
{"formula": "CsIn2TiBr6", "space_group": "Cm", "property": "refractive index and optical absorption", "method": {"name": "r²SCAN+U+rVV10 by independent particles, moved to HSE06's gap, without excitons, local fields, phonons or spin–orbit coupling", "program": "dft", "known_error": "We have no test on magnets, and in our tests on 54 other crystals with direct gaps over 1.2 eV, it missed the refractive index measured below the gap by 3% on average."}, "notes": ["In a magnet one shift for all transitions is crude, and those within an ion's own shell, which colour many such crystals, are missing.", "Spin–orbit coupling, which is left out, may change the gap and this spectrum.", "HSE06 can hold up moments and open a false gap in a compound that is really a metal, as many with one d electron or a mixed valence are.", "The onsets share the error of HSE06's gap. In our tests on 44 magnetic insulators of 3d metals, HSE06 missed the measured gap, mostly an edge of absorption, by 0.7 eV on average, and was usually too wide.", "The remaining notes are on the crystal's structure and ground state.", "In our tests on five chlorides and bromides, the gap in r²SCAN with a U was up to 1.5 eV too narrow.", "r²SCAN+U+rVV10 can choose the wrong magnetic order, or give one to a crystal that really has none.", "A U can give moments to a compound with one d electron that really has none, as it does the metal SrVO₃, and VO₂, whose ions really pair.", "With a U, an order of the d orbitals can distort a crystal far more than it really does."], "caution": "The crystal's structure or ground state is in some doubt; see the notes after the results.", "structure": {"cell": {"a": 12.031, "b": 9.277, "c": 7.615, "beta": 128.98}, "sites": [["Cs", "2a", 0, 0, 0], ["In", "4b", 0.0286, 0.3284, 0.5089], ["Ti", "2a", 0.3027, 0, 0.8069], ["Br", "2a", 0.014, 0, 0.5064], ["Br", "2a", 0.5634, 0, 0.0951], ["Br", "4b", 0.2706, 0.2078, 0.0108], ["Br", "4b", 0.2931, 0.2016, 0.5548]], "relaxed_in": "r²SCAN+U+rVV10 (U = 1.4 eV on Ti)", "starting_structure": "a calculated one from the Alexandria database"}, "values": {"refractive_index_at_long_wavelengths": 2.35, "electronic_permittivity": 5.54, "refractive_index_at_589_nm": 2.51, "refractive_index_at_589_nm_by_polarisation": {"at 6° from c": 2.24, "nearly perpendicular to the bc plane": 2.4, "along b": 2.88}, "birefringence_at_long_wavelengths": 0.371, "birefringence_at_589_nm": 0.645, "abbe_number": null, "onset_of_direct_absorption_at_1_per_μm_eV": 1.27, "onset_above_band_gap_eV": 0.12, "onset_of_direct_absorption_at_10_per_μm_eV": 2.09, "direct_absorption_at_589_nm_per_μm": 10, "efficiency_of_an_ideal_solar_cell_0.5_μm_thick_by_direct_absorption_percent": 29.2}, "ground_state": {"method": "r²SCAN+U+rVV10", "program": "dft", "energy_above_hull_meV_per_atom": 21, "magnetic_order": "antiferromagnetic"}, "notes_on_the_results": {"notes": ["Every transition is moved up by 0.49 eV, which makes the least direct gap 1.19 eV, as in HSE06. The band gap in HSE06 is 1.15 eV, and without phonons nothing is absorbed between the two.", "The transition across r²SCAN+U+rVV10's least direct gap is forbidden or nearly so: its Kane energy 2|p|²/m is under 0.01 eV. The first transition at that point whose mean Kane energy is 1 eV or more lies 0.38 eV higher.", "The polarisations' onsets lie close together: their spread, from where one reaches 1 per μm to where all do, is 0.08 eV.", "Up to 8 eV, the mean ε₂, smoothed by 0.1 eV, has peaks of 2.6 at 2.6 eV, 4.4 at 4.2 eV and 4.9 at 5.8 eV.", "Light of 589 nm lies above the direct gap, so the index there is the real part of a complex one, which we haven't tested and which can change fast with the wavelength. The mean index doesn't rise from 656 nm to 486, where it is 2.51 and 2.43, so it has no Abbe number.", "Sunlight (AM1.5G) offers 42.5 mA/cm² above the band gap of 1.15 eV, of which a film 500 nm thick on a mirror, with no reflection at its front, absorbs 37.2. With only the radiative loss of a perfect absorber with that gap, a film's efficiency would be 29.2%.", "The remaining notes are on the crystal's structure and ground state.", "The crystal's relaxation began in space group R3 with 10 atoms in the primitive cell, and didn't keep that symmetry.", "The spins lie 7.6 Å or more apart and hardly couple, so they would be paramagnetic at all but the lowest temperatures."]}, "run_times": {"this_property": ["HSE06 single point with band energies (20 atoms, 12 k-points, bands at 7 k-points, spin-polarised): 95 s on 32 vCPUs (Intel Xeon).", "r²SCAN+U+rVV10 single point with independent-particle optics (20 atoms, 75 k-points, 213 bands, k·p interpolation between the k-points, spin-polarised): 7.3 min on 16 vCPUs (Intel Xeon).", "r²SCAN+U+rVV10 single point with independent-particle optics (20 atoms, 75 k-points, 1 k-point for the optics, 43 empty bands, spin-polarised): 1.7 min on 16 vCPUs (AMD EPYC).", "Together these used 3.2 vCPU-hours."]}}